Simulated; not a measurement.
{"formula": "Au8Al2Si", "space_group": "Immm", "property": "band gap", "method": {"name": "HSE06, without phonons or spin–orbit coupling", "program": "dft", "known_error": "In our tests HSE06 closed several narrow gaps, of up to 0.3 eV, and an optical one of 0.75 eV. A zero can also be false where the real crystal has a lower symmetry."}, "values": {"band_gap_eV": 0.0, "band_gap_with_spin_orbit_eV": null}, "structure": {"cell": {"a": 4.307, "b": 6.354, "c": 13.858}, "sites": [["Au", "4g", 0, 0.2646, 0], ["Au", "4i", 0, 0, 0.199], ["Au", "8l", 0, 0.2392, 0.3663], ["Al", "4j", 0.5, 0, 0.3277], ["Si", "2b", 0, 0.5, 0.5]], "relaxed_in": "r²SCAN", "starting_structure": "a calculated one from the Alexandria database"}, "ground_state": {"method": "r²SCAN", "program": "dft", "energy_above_hull_meV_per_atom": 67, "band_gap_eV": 0.0, "band_gap_with_spin_orbit_eV": 0.0, "magnetic_order": "none"}, "notes_on_the_results": {"notes": ["HSE06 with spin–orbit coupling wasn't run, since so plain a metal would have no gap with it either."]}, "run_times": {"this_property": ["HSE06 single point with band energies (11 atoms, 135 k-points, bands at 11 k-points): 79 s on 16 vCPUs (Intel Xeon)."]}}